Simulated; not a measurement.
{"formula": "GaAlSb2", "space_group": "P-4m2", "property": "point defect", "of": {"defect": "Sb vacancy"}, "method": {"name": "r²SCAN+rVV10 supercell at one k-point, searched from several starting structures in PBEsol, corrected for its size, and set against HSE06's band edges, with the energies of the states that are stable or nearly so from a larger supercell of 96 atoms", "program": "VASP 6.6.1, with our DFT code for the band edges and the permittivity, and pydefect 0.10.1 for the correction", "known_error": "Seven anion vacancies' levels were 0.6 eV from measured ones on average; formation energies were 0.5 eV off for Schottky and Frenkel pairs, nearly all in halides, and a like calculation of neutral oxygen vacancies was 0.8 eV off; those tests had no larger supercell."}, "notes": ["Charges from +3 to −3 were calculated, in a supercell of 48 atoms whose images lie 11.5 Å apart. There, at one mean-value k-point, away from Γ, VASP relaxed 20 defect structures with PBEsol, and then, with r²SCAN+rVV10, the best at each charge that the defect held. A relaxation stops, often at its first step in the second functional, once it is predicted to gain under 4 meV more in the first or 8 meV in the second, and that gain is counted. One that runs out of steps may have up to 50 meV left. The size correction (after Kumagai and Oba) uses a static permittivity of 13.6.", "The remaining notes are on the crystal's structure and ground state.", "Without spin–orbit coupling, a narrow gap in r²SCAN+rVV10 of a compound of Sb, Te, Hg or Tl can be too wide as well as too narrow.", "With spin–orbit coupling a gap in r²SCAN+rVV10 is usually too narrow, so it needn't be nearer the real one than the gap without."], "caution": "Some of these results are doubtful; see the notes after them.", "values": {"host_band_gap_eV": 1.1, "stable_charges": [1, 0, -1, -2, -3], "transition_levels": [{"charges": "+1/0", "above_valence_band_eV": 0.45, "below_conduction_band_eV": 0.65}, {"charges": "0/-1", "above_valence_band_eV": 0.6, "below_conduction_band_eV": 0.5}, {"charges": "-1/-2", "above_valence_band_eV": 0.65, "below_conduction_band_eV": 0.45}, {"charges": "-2/-3", "above_valence_band_eV": 0.73, "below_conduction_band_eV": 0.37}], "formation_energy_with_fermi_level_at_valence_band_top_eV": {"+2": 3.14, "+1": 2.55, "0": 2.99, "-1": 3.59, "-2": 4.24, "-3": 4.97}, "formation_energy_with_fermi_level_in_mid_gap_eV": 2.99, "growth_for_these_energies": {"favours_the_defect": "most", "chemical_potentials_from_elements_at_0_K_eV": {"Sb": -0.41}, "in_equilibrium_with": ["elemental Ga", "solid AlSb from the Materials Project"]}, "opposite_growth": {"chemical_potentials_from_elements_at_0_K_eV": {"Sb": 0.0}, "in_equilibrium_with": ["elemental Sb"], "adds_to_formation_energy_eV": 0.41}, "unpaired_electrons": {"+1": 0, "0": 1, "-1": 0, "-2": 1, "-3": 0}, "capture_of_a_carrier": {"charge_before": -1, "captures": "hole", "zero_phonon_line_eV": 0.6, "relaxation_energy_eV": 0.3, "mean_phonon_energy_meV": 10, "huang_rhys_factor": 29.4, "classical_barrier_to_nonradiative_capture_eV": 0.07, "emission_peak_if_radiative_eV": 0.3, "emission_width_at_300_K_eV": 0.3}}, "structure": {"cell": {"a": 4.338, "c": 6.129}, "sites": [["Ga", "1a", 0, 0, 0], ["Al", "1c", 0.5, 0.5, 0.5], ["Sb", "2g", 0, 0.5, 0.2487]], "relaxed_in": "r²SCAN+rVV10", "starting_structure": "an ordered model of a disordered alloy, made by putting other elements into a structure from the Materials Project or the Crystallography Open Database and relaxing it with the learned potential PET-OMat"}, "ground_state": {"method": "r²SCAN+rVV10", "program": "our DFT code", "energy_above_hull_meV_per_atom": 4, "magnetic_order": "none"}, "notes_on_the_results": {"notes": ["Aligned by the mean electrostatic potential, HSE06's valence-band top lies 0.17 eV below r²SCAN+rVV10's, and its conduction-band bottom 0.20 eV above r²SCAN+rVV10's, whose gap is 0.73 eV with the supercell's settings. These values leave out spin–orbit coupling, which narrows the ground state's gap by 0.21 eV. Unless it is said below, a deep level stays put while those edges move, so its depth changes by that edge's shift.", "With r²SCAN+rVV10, VASP also relaxed the states that are stable or nearly so in a larger supercell, of 96 atoms whose images lie 15.0 Å apart, and corrected them likewise. That changed their energies by +0.03 eV at +1, −0.04 eV at 0, +0.05 eV at −1, −0.33 eV at −2 and −0.76 eV at −3. The results include those changes, while the structures, the relaxation that follows a capture and any other state's energy are the first cell's. Counting from the valence-band top, the first cell alone gave (+1/−1) at 0.51 eV; (−1/−2) at 1.03 eV. A still larger cell might move (−1/−2) by up to as much again, either way.", "At a charge of +1, its 2 nearest Ga (at first 2.65 Å away) move about 0.4 Å outwards, and its 2 nearest Al (at first 2.66 Å away) move about 0.6 Å inwards. At a charge of 0, with one unpaired electron and 39% of the atoms' spin on two Ga, its 2 nearest Ga (at first 2.65 Å away) move about 0.1 Å inwards, and its 2 nearest Al (at first 2.66 Å away) move about 0.6 Å inwards. At a charge of −1, its 2 nearest Ga (at first 2.65 Å away) move about 0.5 Å inwards, and its 2 nearest Al (at first 2.66 Å away) move about 0.55 Å inwards. At a charge of −2, with one unpaired electron and 59% of the atoms' spin on two Ga and two Sb, one Al atom nearby moves 1.0 Å towards the site, and then has 1 Al at 2.77 Å, 3 Sb at 2.83 to 2.98 Å and 2 Ga at 3.16 to 3.23 Å, while one other Al atom moves 0.6 Å towards the site. At a charge of −3, its 2 nearest Ga (at first 2.65 Å away) move about 0.7 Å inwards, and its 2 nearest Al (at first 2.66 Å away) move about 0.8 Å inwards.", "At a charge of +3 it or the atoms near it can rearrange, but the best such structure that was found misses being stable by 0.56 eV where it comes nearest: its 2 nearest Ga (at first 2.65 Å away) move about 0.55 Å outwards, and its 2 nearest Al (at first 2.66 Å away) move about 0.5 Å outwards.", "These energies put the crystal 4 meV per atom above its competing phases of other formulas, which is within the functional's error, so it is taken as level with them, which narrows the chemical potentials' range or fixes them.", "At a charge of −1 the defect can capture a hole from the valence-band top, which frees 0.60 eV. The atoms then move, by 8.0 amu^½ Å in mass-weighted distance, and give 0.30 eV to phonons, so the emission peaks at 0.30 eV. By the forces that set off that motion, the phonons' mean energy is 10 meV, and so the Huang–Rhys factor is 29. That makes the band 0.13 eV wide at half its height in the cold, and 0.30 eV at 300 K. The two states' parabolas cross 0.07 eV up, which is the classical barrier to capture without light. Any error in HSE06's gap passes into these energies. Stiff modes rule the phonons' mean energy, so the Huang–Rhys factor is a lower bound. In our tests in GaN, this method's emission peaks were 0.15 to 0.9 eV too low.", "These numbers aren't settled, and are only for information. With the Fermi level at the valence-band top, the formation energy came out at 3.10 eV at a charge of +3.", "At a charge of +2, where it isn't stable, the last carriers may be the band's own, which only so small a cell holds near the defect. The size correction reaches 1.7 eV in the first supercell, so the energy at a charge of −3 is less sure. The charges 0, −1 and −2 are stable by 0.07 eV at most, which is within this method's error, so they may not all be stable. Only the nearest neighbours are listed, so longer bonds may be left out.", "Another form of this crystal is 1 meV per atom lower, so this one may be unstable to a distortion that this supercell can't hold."]}, "run_times": {"this_property": ["Our DFT code, r²SCAN single point, 2 runs (4 atoms): 5 s (72 k-points) and 13 s (360 k-points) on 4 vCPUs.", "Our DFT code, r²SCAN single point with band energies, 5 runs (4 atoms, 245 k-points): from 7 s (bands at 7 k-points) to 17 s (bands at 100 k-points) on 4 vCPUs, summing to 53 s.", "Our DFT code, HSE06 single point with band energies (4 atoms, 108 k-points, bands at 2 k-points): 31 s on 16 vCPUs (Intel Xeon).", "Our DFT code, r²SCAN DFPT Γ-point phonons, permittivity and Born charges with their ground state (4 atoms, 245 k-points, 1,568-point k-mesh for the density and further k-points of its own for the field's response): 66 s on 16 vCPUs (Intel Xeon).", "pydefect, finite-size charge corrections, 28 runs: 2 to 3 s each on 4 vCPUs, summing to 61 s.", "Its runs, timed or not, include those on the perfect crystal, and any on an element, but not those behind its hull of competing phases."]}}